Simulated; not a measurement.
{"formula": "Dy3CuSiSe7", "space_group": "P6_3", "property": "infrared spectrum", "method": {"name": "r²SCAN, from the harmonic vibrations at Γ and the Born charges", "program": "our DFT code", "known_error": "In our tests of r²SCAN on 200 measured infrared and Raman lines of 41 crystals, half of the frequencies were within 1.6% and nine in ten within 7%, soft ones worst, but no intensity was compared with a measurement; none of those tests used our PAW files with 4f in the core."}, "notes": ["By symmetry, the optical modes are 12E2, seen in Raman spectra alone; 11A + 11E1, seen in both Raman and infrared spectra; and 12B, seen in neither.", "Only a few kinds of bond are examined in naming a mode's motion, so it may also stretch others.", "The lines are at their harmonic, transverse frequencies. Stability away from Γ wasn't calculated. Intensities are areas, averaged over directions and for a mole of the formula as it's written. A relative one has the largest as 100, and is null where symmetry forbids the line. Brackets give the direction of the field that is absorbed. Only the main shares of the kinetic energy are given.", "The remaining notes are on the crystal's structure and ground state.", "Dy is calculated as trivalent, with its 4f electrons held in the core, so their moment and levels are left out. Its PAW file is pslibrary's, regenerated with an added f projector that was set by agreement with VASP.", "r²SCAN puts Cu's and Ag's filled d levels too high, so such a compound's gap is typically 0.6 to 1.1 eV too narrow, and can close."], "caution": "Some of these results are doubtful; see the notes after them.", "structure": {"cell": {"a": 10.275, "c": 6.025}, "sites": [["Dy", "6c", 0.135, 0.3566, 0], ["Cu", "2a", 0, 0, 0.4453], ["Si", "2b", "1/3", "2/3", 0.5902], ["Se", "2b", "1/3", "2/3", 0.216], ["Se", "6c", 0.101, 0.2606, 0.4628], ["Se", "6c", 0.1006, 0.5778, 0.7431]], "relaxed_in": "r²SCAN", "starting_structure": "a calculated one from the Materials Project"}, "values": {"infrared_active_lines": 22, "strongest_line_cm-1": 167, "its_intensity_km_per_mol": 719, "total_intensity_km_per_mol": 2951, "highest_polar_longitudinal_frequency_cm-1": 450, "lines": [{"frequency_cm-1": 38, "symmetry": "A (∥ c)", "relative_intensity": 0, "raman_active": true, "kinetic_energy": "Dy 68%, Se 30%"}, {"frequency_cm-1": 62, "symmetry": "E2", "relative_intensity": null, "raman_active": true, "kinetic_energy": "Dy 68%, Se 30%"}, {"frequency_cm-1": 65, "symmetry": "E1 (⊥ c)", "relative_intensity": 1, "raman_active": true, "kinetic_energy": "Dy 79%, Se 21%"}, {"frequency_cm-1": 66, "symmetry": "A (∥ c)", "relative_intensity": 6, "raman_active": true, "kinetic_energy": "Cu 70%, Se 16%"}, {"frequency_cm-1": 67, "symmetry": "B", "relative_intensity": null, "raman_active": false, "kinetic_energy": "Cu 96%"}, {"frequency_cm-1": 70, "symmetry": "E2", "relative_intensity": null, "raman_active": true, "kinetic_energy": "Dy 70%, Se 24%"}, {"frequency_cm-1": 71, "symmetry": "B", "relative_intensity": null, "raman_active": false, "kinetic_energy": "Dy 85%"}, {"frequency_cm-1": 73, "symmetry": "B", "relative_intensity": null, "raman_active": false, "kinetic_energy": "Dy 66%, Se 29%"}, {"frequency_cm-1": 85, "symmetry": "E2", "relative_intensity": null, "raman_active": true, "kinetic_energy": "Dy 43%, Se 37%, Cu 19%"}, {"frequency_cm-1": 89, "symmetry": "E1 (⊥ c)", "relative_intensity": 8, "raman_active": true, "kinetic_energy": "Se 51%, Dy 32%"}, {"frequency_cm-1": 89, "symmetry": "E2", "relative_intensity": null, "raman_active": true, "kinetic_energy": "Dy 51%, Se 39%"}, {"frequency_cm-1": 93, "symmetry": "E1 (⊥ c)", "relative_intensity": 3, "raman_active": true, "kinetic_energy": "Se 48%, Dy 32%, Cu 17%"}, {"frequency_cm-1": 96, "symmetry": "E1 (⊥ c)", "relative_intensity": 36, "raman_active": true, "kinetic_energy": "Se 51%, Dy 42%"}, {"frequency_cm-1": 100, "symmetry": "A (∥ c)", "relative_intensity": 2, "raman_active": true, "kinetic_energy": "Se 73%"}, {"frequency_cm-1": 108, "symmetry": "B", "relative_intensity": null, "raman_active": false, "kinetic_energy": "Dy 82%, Se 17%"}, {"frequency_cm-1": 109, "symmetry": "E2", "relative_intensity": null, "raman_active": true, "kinetic_energy": "Se 69%, Dy 17%"}, {"frequency_cm-1": 116, "symmetry": "A (∥ c)", "relative_intensity": 48, "raman_active": true, "kinetic_energy": "Dy 48%, Se 39%"}, {"frequency_cm-1": 118, "symmetry": "E1 (⊥ c)", "relative_intensity": 14, "raman_active": true, "kinetic_energy": "Se 68%, Dy 27%"}, {"frequency_cm-1": 119, "symmetry": "E2", "relative_intensity": null, "raman_active": true, "kinetic_energy": "Se 81%, Dy 15%"}, {"frequency_cm-1": 123, "symmetry": "B", "relative_intensity": null, "raman_active": false, "kinetic_energy": "Se 74%, Dy 23%"}, {"frequency_cm-1": 129, "symmetry": "E1 (⊥ c)", "relative_intensity": 3, "raman_active": true, "kinetic_energy": "Se 83%, Dy 15%"}, {"frequency_cm-1": 133, "symmetry": "B", "relative_intensity": null, "raman_active": false, "kinetic_energy": "Se 77%, Dy 20%"}, {"frequency_cm-1": 134, "symmetry": "A (∥ c)", "relative_intensity": 12, "raman_active": true, "kinetic_energy": "Dy 60%, Se 37%"}, {"frequency_cm-1": 136, "symmetry": "E2", "relative_intensity": null, "raman_active": true, "kinetic_energy": "Se 94%"}, {"frequency_cm-1": 144, "symmetry": "E2", "relative_intensity": null, "raman_active": true, "kinetic_energy": "Se 83%"}, {"frequency_cm-1": 145, "symmetry": "E1 (⊥ c)", "relative_intensity": 16, "raman_active": true, "kinetic_energy": "Se 87%"}, {"frequency_cm-1": 145, "symmetry": "A (∥ c)", "relative_intensity": 3, "raman_active": true, "kinetic_energy": "Se 67%, Dy 31%"}, {"frequency_cm-1": 153, "symmetry": "B", "relative_intensity": null, "raman_active": false, "kinetic_energy": "Se 94%"}, {"frequency_cm-1": 154, "symmetry": "A (∥ c)", "relative_intensity": 0, "raman_active": true, "kinetic_energy": "Se 83%, Dy 17%"}, {"frequency_cm-1": 164, "symmetry": "E2", "relative_intensity": null, "raman_active": true, "kinetic_energy": "Se 91%"}, {"frequency_cm-1": 167, "symmetry": "E1 (⊥ c)", "relative_intensity": 100, "raman_active": true, "kinetic_energy": "Se 82%"}, {"frequency_cm-1": 168, "symmetry": "B", "relative_intensity": null, "raman_active": false, "kinetic_energy": "Se 89%"}, {"frequency_cm-1": 179, "symmetry": "A (∥ c)", "relative_intensity": 4, "raman_active": true, "kinetic_energy": "Se 92%"}, {"frequency_cm-1": 183, "symmetry": "E1 (⊥ c)", "relative_intensity": 5, "raman_active": true, "kinetic_energy": "Se 95%"}, {"frequency_cm-1": 183, "symmetry": "E2", "relative_intensity": null, "raman_active": true, "kinetic_energy": "Se 89%"}, {"frequency_cm-1": 188, "symmetry": "B", "relative_intensity": null, "raman_active": false, "kinetic_energy": "Se 92%"}, {"frequency_cm-1": 190, "symmetry": "B", "relative_intensity": null, "raman_active": false, "kinetic_energy": "Se 98%"}, {"frequency_cm-1": 198, "symmetry": "A (∥ c)", "relative_intensity": 4, "raman_active": true, "kinetic_energy": "Se 97%"}, {"frequency_cm-1": 226, "symmetry": "B", "relative_intensity": null, "raman_active": false, "kinetic_energy": "Se 99%"}, {"frequency_cm-1": 226, "symmetry": "A (∥ c)", "relative_intensity": 1, "raman_active": true, "kinetic_energy": "Se 100%"}, {"frequency_cm-1": 241, "symmetry": "E2", "relative_intensity": null, "raman_active": true, "kinetic_energy": "Cu 54%, Se 45%", "motion": "stretches Cu–Se"}, {"frequency_cm-1": 243, "symmetry": "E1 (⊥ c)", "relative_intensity": 2, "raman_active": true, "kinetic_energy": "Cu 52%, Se 47%", "motion": "stretches Cu–Se"}, {"frequency_cm-1": 402, "symmetry": "E1 (⊥ c)", "relative_intensity": 83, "raman_active": true, "kinetic_energy": "Si 82%, Se 18%", "motion": "stretches Si–Se"}, {"frequency_cm-1": 414, "symmetry": "E2", "relative_intensity": null, "raman_active": true, "kinetic_energy": "Si 81%, Se 18%", "motion": "stretches Si–Se"}, {"frequency_cm-1": 439, "symmetry": "A (∥ c)", "relative_intensity": 56, "raman_active": true, "kinetic_energy": "Si 83%, Se 17%", "motion": "stretches Si–Se"}, {"frequency_cm-1": 447, "symmetry": "B", "relative_intensity": null, "raman_active": false, "kinetic_energy": "Si 85%, Se 15%", "motion": "stretches Si–Se"}]}, "ground_state": {"method": "r²SCAN", "program": "our DFT code", "energy_above_hull_meV_per_atom": 0, "magnetic_order_without_4f_moments": "none"}, "notes_on_the_results": {"notes": ["The second strongest line, at 402 cm⁻¹, is 83% as strong as the strongest, so a small error could make them change places.", "The Born charges, as means over directions and each element's atoms, are 4.05 for Dy, 0.30 for Cu, 2.67 for Si and −2.16 for Se. A line's dipole needn't follow from the mean Born charges, since their principal values run from 3.27 to 4.99 for Dy and from −2.90 to −1.51 for Se."]}, "run_times": {"this_property": ["Our DFT code, r²SCAN DFPT Γ-point phonons, permittivity and Born charges with their ground state (24 atoms, 45 k-points, 288-point k-mesh for the field's response in a reduced basis): 33 min on 16 vCPUs (AMD EPYC)."]}}